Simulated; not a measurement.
{"formula": "ScPd2Ge3", "space_group": "I4/mmm", "property": "relaxed structure and formation energy", "method": {"name": "r²SCAN", "program": "dft", "known_error": "On alloys and other crystals with few anions or none in our tests, it missed measured formation enthalpies by 0.05 eV per atom and volumes by 1.5% on average. Its competing phases and elements may have used any of our builds. Put on one zero, their energies agreed within 0.13 meV per atom in nine of ten, but about one magnetic run in fifty ended in another state."}, "notes": ["A learned potential took the relaxation's first steps, and DFT finished it. No distortion of lower symmetry was looked for, except any that an order of spins or orbitals brings, so the crystal may be unstable against one.", "The hull is built from a list of measured and predicted phases of these elements, in the same method. Most of those were relaxed by a learned potential and then loosely by DFT, which in a few left the potential's cell as it was.", "In our tests the cohesive energies of 22 transition metals missed by 0.4 eV per atom on average, and a compound carries its elements' errors in proportion.", "The states at the Fermi level are averaged over about 0.1 eV.", "A label such as Pd1 counts that element's sites, in the structure's order.", "The formation energy is relative to hcp Sc (ferromagnetic in r²SCAN, unlike the real metal; the moments lower that metal by about 40 meV per Sc atom), fcc Pd (ferromagnetic in r²SCAN, unlike the real metal; the moments lower that metal by about 10 meV per Pd atom) and diamond Ge.", "Our list of phases has no other structure of this formula, so none was compared."], "values": {"formation_energy_eV_per_atom": -0.498, "energy_above_hull_meV_per_atom": 128, "cohesive_energy_eV_per_atom": 4.48, "band_gap_eV": 0.0, "states_at_fermi_level_per_eV_per_atom": 0.44, "unenhanced_sommerfeld_coefficient_mJ_per_K2_per_mol_of_atoms": 1.04, "density_g_per_cm3": 7.44, "volume_Å3_per_atom": 17.7, "magnetic_order": "none", "dimensions_of_bonding": 3, "is_polar": false, "nearest_neighbours_Å": {"Pd–Ge": 2.38, "Sc–Ge": 3.01}, "neighbours": {"Sc": "8 Ge (4 at 3.01 and 4 at 3.46 Å) and 8 Pd (4 at 3.18 and 4 at 3.20 Å)", "Pd1": "4 Ge at 2.52 Å, 4 Pd at 2.85 Å and 4 Sc at 3.20 Å [distorted cuboctahedron]", "Pd2": "5 Ge (1 at 2.38 and 4 at 2.46 Å) and 4 Sc at 3.18 Å", "Ge1": "5 Pd (1 at 2.38 and 4 at 2.52 Å) and 4 Sc at 3.01 Å", "Ge2": "2 Pd at 2.46 Å, 5 Ge (1 at 2.48 and 4 at 2.85 Å) and 2 Sc at 3.46 Å"}, "lowest_mixture_of_other_formulas": [{"formula": "ScPdGe", "space_group": "P-62m", "share_of_atoms": 0.5, "formation_energy_eV_per_atom": -0.973, "structure_is_from": "the Materials Project"}, {"formula": "PdGe", "space_group": "Pnma", "share_of_atoms": 0.333, "formation_energy_eV_per_atom": -0.418, "structure_is_from": "the Materials Project"}, {"formula": "Ge", "share_of_atoms": 0.167}], "energy_above_that_mixture_meV_per_atom": 128}, "structure": {"cell": {"a": 4.027, "c": 26.193}, "sites": [["Sc", "4e", 0, 0, 0.155], ["Pd", "4d", 0, 0.5, 0.25], ["Pd", "4e", 0, 0, 0.399], ["Ge", "4e", 0, 0, 0.3081], ["Ge", "8g", 0, 0.5, 0.0474]], "relaxed_in": "r²SCAN", "before_relaxation": {"source": "a guess, made by putting other elements into a structure that a learned potential had relaxed, and scaling its cell", "space_group": "I4/mmm", "cell": {"a": 4.114, "c": 25.037}, "sites": [["Sc", "4e", 0, 0, 0.1522], ["Pd", "4d", 0, 0.5, 0.25], ["Pd", "4e", 0, 0, 0.3984], ["Ge", "4e", 0, 0, 0.3041], ["Ge", "8g", 0, 0.5, 0.052]]}}, "notes_on_the_results": {"notes": ["No lower state came from starting with parallel or opposed spins."]}, "run_times": {"relaxation_and_ground_state": ["The learned potential PET-MAD, first guess at the structure, which DFT may not use (12 atoms): 11 s on 4 vCPUs (Intel Xeon).", "r²SCAN single point, 8 runs (12 atoms): from 9 s (144 k-points, light settings) to 21 s (144 k-points, spin-polarised, light settings) on 4 vCPUs (AMD EPYC), summing to 1.9 min.", "r²SCAN single point, 3 runs (24 atoms, spin-polarised, light settings): from 14 s (72 k-points) to 25 s (100 k-points) on 16 vCPUs (AMD EPYC), summing to 54 s.", "r²SCAN relaxation (12 atoms, 243 k-points, 8 steps): 17 s on 16 vCPUs (AMD EPYC).", "r²SCAN single point with band energies (12 atoms, 200 k-points, bands at 106 k-points): 14 s on 16 vCPUs (AMD EPYC).", "Together these used 31 vCPU-minutes."]}}